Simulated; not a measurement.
{"formula": "La6PdGe2", "space_group": "P-62m", "property": "electric field gradients and quadrupole couplings", "method": {"name": "r²SCAN", "program": "our DFT code", "known_error": "In our tests on 74 crystals, none a known magnet or with a U, 83 quadrupole couplings lay typically 10% from the measured ones, but small ones can be far off, and in four salts with nearly degenerate d orbitals Fe's Mössbauer splittings were mostly 1.6 to 3 times too large."}, "notes": ["The gradients are for atoms at rest. Vzz is the tensor's principal value of largest size. A coupling is the size of eQVzz/h, for the isotope's tabulated quadrupole moment Q (Stone, IAEA, INDC(NDS)-0833, 2021). A site's number counts its element's sites in the structure's order.", "The gradient at Pd is what is left of large parts that cancel. In our repeats of gradients over 0.3 × 10²¹ V/m² that passed our other checks, our DFT code's and VASP's sizes differed by over a quarter at 3 of 36 sites of Pd and 12 of 55 of Pt.", "The gradients are those of the magnetic state, whose order, uneven filling of the orbitals or slight distortion can give a site a gradient or an asymmetry that the structure's symmetry forbids. Where it makes a site's atoms differ, the largest is given. An NQR line leaves out the hyperfine field of that order, which would split it."], "caution": "Some of these results are doubtful; see the notes after them.", "structure": {"cell": {"a": 8.243, "c": 4.49}, "sites": [["La", "3f", 0.4313, 0, 0], ["La", "3g", 0.7521, 0, 0.5], ["Pd", "1a", 0, 0, 0], ["Ge", "2d", "1/3", "2/3", 0.5]], "relaxed_in": "r²SCAN", "starting_structure": "a calculated one from the Alexandria database"}, "values": {"sites": {"La1": {"Vzz_1e21_V_per_m2": 17.2, "asymmetry": 0.37, "Vzz_axis": "at right angles to c (towards a neighbouring Pd)", "isotope": "139La", "quadrupole_coupling_size_MHz": 85.6, "highest_NQR_line_MHz": 18.1}, "La2": {"Vzz_1e21_V_per_m2": 3.49, "asymmetry": 0.64, "Vzz_axis": "at right angles to c", "isotope": "139La", "quadrupole_coupling_size_MHz": 17.4, "highest_NQR_line_MHz": 3.57}, "Pd": {"Vzz_1e21_V_per_m2": 5.05, "asymmetry": 0.0, "isotope": "105Pd", "quadrupole_coupling_size_MHz": 80.6, "highest_NQR_line_MHz": 24.2}, "Ge": {"Vzz_1e21_V_per_m2": 0.65, "asymmetry": 0.0, "isotope": "73Ge", "quadrupole_coupling_size_MHz": 3.08, "highest_NQR_line_MHz": 0.513}}}, "ground_state": {"method": "r²SCAN", "program": "our DFT code", "energy_above_hull_meV_per_atom": 47, "magnetic_order": "ferromagnetic", "kind_of_order_is_decided_in_this_method": false}, "notes_on_the_results": {"notes": ["At Pd and Ge, a coarser mesh of k-points may change the gradient by up to a quarter, or by 0.04 × 10²¹ V/m² where it is small.", "The remaining notes are on the crystal's structure and ground state.", "The magnetic order is undecided, since the lowest states are too close to rank with confidence. DFT often gives a metal weak moments that the real one lacks, so this one's may not be real."]}, "run_times": {"this_property": ["Our DFT code, r²SCAN single point with electric field gradients, 2 runs (9 atoms, spin-polarised): 76 s (896 k-points) and 2.1 min (1,800 k-points) on 16 vCPUs (AMD EPYC)."]}}